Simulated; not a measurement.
{"formula": "YFe2O4", "space_group": "P-1", "property": "refractive index and optical absorption", "method": {"name": "r²SCAN+U by independent particles, moved to HSE06's gap, without excitons, local fields, phonons or spin–orbit coupling", "program": "dft", "known_error": "We have no test on magnets, and in our tests on 54 other crystals with direct gaps over 1.2 eV, it missed the refractive index measured below the gap by 3% on average."}, "notes": ["In a magnet one shift for all transitions is crude, and those within an ion's own shell, which colour many such crystals, are missing.", "The onsets share the error of HSE06's gap. In our tests on 44 magnetic insulators of 3d metals, HSE06 missed the measured gap, mostly an edge of absorption, by 0.7 eV on average, and was usually too wide.", "The remaining notes are on the crystal's structure and ground state.", "In our tests on oxides, the gap in r²SCAN with a U missed measured ones by 0.5 eV on average, and was about as often too wide as too narrow.", "r²SCAN+U can choose the wrong magnetic order, or give one to a crystal that really has none."], "caution": "The crystal's structure or ground state is in some doubt; see the notes after the results.", "structure": {"cell": {"a": 3.469, "b": 6.06, "c": 8.696, "alpha": 104.58, "beta": 89.83, "gamma": 90.34}, "sites": [["Y", "1a", 0, 0, 0], ["Y", "1e", 0.5, 0.5, 0], ["Fe", "2i", 0.0061, 0.2118, 0.6383], ["Fe", "2i", 0.5011, 0.71, 0.6431], ["O", "2i", 0.0004, 0.7122, 0.1302], ["O", "2i", 0.0132, 0.881, 0.6086], ["O", "2i", 0.4997, 0.7869, 0.8797], ["O", "2i", 0.4963, 0.6407, 0.3787]], "relaxed_in": "r²SCAN+U (U = 2.5 eV on Fe)", "starting_structure": "a calculated one from the Materials Project"}, "values": {"refractive_index_at_long_wavelengths": 2.13, "electronic_permittivity": 4.53, "refractive_index_at_589_nm": 2.14, "refractive_index_at_589_nm_by_polarisation": {"at 30° from b": 1.61, "at 42° from a": 2.22, "at 54° from a": 2.53}, "birefringence_at_long_wavelengths": 0.1, "birefringence_at_589_nm": 0.919, "abbe_number": null, "onset_of_direct_absorption_at_1_per_μm_eV": 1.85, "onset_above_band_gap_eV": 0.0, "onset_of_direct_absorption_at_10_per_μm_eV": 2.22, "direct_absorption_at_589_nm_per_μm": 6.0, "efficiency_of_an_ideal_solar_cell_0.5_μm_thick_by_direct_absorption_percent": 22.2}, "ground_state": {"method": "r²SCAN+U", "program": "dft", "energy_above_hull_meV_per_atom": 39, "magnetic_order": "antiferromagnetic"}, "notes_on_the_results": {"notes": ["Every transition is moved up by 0.52 eV, which makes the least direct gap 1.85 eV, as in HSE06. That is also its band gap.", "The transition across r²SCAN+U's least direct gap is weak: its Kane energy 2|p|²/m is 0.03 eV, as a mean over polarisations. No transition at that point up to 3.0 eV higher has a mean Kane energy of 1 eV.", "Some polarisation reaches 1 per μm at 1.85 eV, and at 2.14 eV all of them do, a spread of 0.29 eV. The first polarisation lies at 34° from a and the last at 42° from a, 51° apart.", "Up to 9 eV, the mean ε₂, smoothed by 0.1 eV, has peaks of 1.7 at 2.2 eV, 0.94 at 3.2 eV and 3.8 at 7.7 eV.", "Light of 589 nm lies above the direct gap, so the index there is the real part of a complex one, which we haven't tested and which can change fast with the wavelength. The mean index doesn't rise from 656 nm to 486, where it is 2.64 and 2.01, so it has no Abbe number.", "Sunlight (AM1.5G) offers 18.2 mA/cm² above the band gap of 1.85 eV, of which a film 500 nm thick on a mirror, with no reflection at its front, absorbs 15.5. With only the radiative loss of a perfect absorber with that gap, a film's efficiency would be 22.2%.", "The remaining notes are on the crystal's structure and ground state.", "The crystal's structure is within 0.1 Å of space group P2/m.", "The lowest calculated mixture of competing phases rests on the fitted energy of Fe, with which that metal's compounds are usually off by 0.1 eV for each of its atoms, and seldom by over 0.3. Alloys and other metal-rich compounds of Fe are left out in r²SCAN+U, and one of them might lower the mixture."]}, "run_times": {"this_property": ["HSE06 single point with band energies (28 atoms, 30 k-points, bands at 8 k-points, spin-polarised): 2.9 min on 16 vCPUs (AMD EPYC).", "r²SCAN+U single point with independent-particle optics (28 atoms, 120 k-points, 273 bands, k·p interpolation between the k-points, spin-polarised): 4.2 min on 16 vCPUs (AMD EPYC).", "r²SCAN+U single point with independent-particle optics (28 atoms, 120 k-points, 1 k-point for the optics, 96 empty bands, spin-polarised): 2.0 min on 16 vCPUs (AMD EPYC).", "Together these used 2.4 vCPU-hours."]}}